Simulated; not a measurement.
{"formula": "Sc3PbB", "space_group": "Pm-3m", "property": "Bader charges", "method": {"name": "r²SCAN, with Bader's analysis of the density", "program": "our DFT code", "known_error": "In our tests on over 100 crystals, our DFT code's and VASP's mean charges of an element differed by 0.01 e in the median, and by about 0.3 e at most, in perchlorates, where our DFT code's match a calculation with all the electrons."}, "notes": ["A Bader charge is not an oxidation state: in a salt it's usually smaller, and in an alloy it also counts how the atoms share the space.", "Our own script averages the atoms' charges, and gives any maximum of the density on a bond between two like atoms of a non-metal or metalloid to those atoms.", "Electrons between the atoms, as in an electride, count as an atom's unless the density has a maximum there.", "The values leave out spin–orbit coupling."], "values": {"mean_charges_e": {"Sc": 1.51, "Pb": -2.03, "B": -2.51}, "mean_basin_volumes_Å3": {"Sc": 12.3, "Pb": 43.1, "B": 21.8}}, "structure": {"cell": {"a": 4.671}, "sites": [["Sc", "3c", 0, 0.5, 0.5], ["Pb", "1a", 0, 0, 0], ["B", "1b", 0.5, 0.5, 0.5]], "relaxed_in": "r²SCAN", "starting_structure": "a measured one from the Crystallography Open Database"}, "ground_state": {"method": "r²SCAN", "program": "our DFT code", "energy_above_hull_meV_per_atom": 0, "magnetic_order": "none"}, "run_times": {"this_property": ["Our DFT code, r²SCAN single point with Bader charges (5 atoms, 864 k-points): 8 s on 4 vCPUs (AMD EPYC)."]}}